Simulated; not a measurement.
{"formula": "Li4Ca3Sn2N6", "space_group": "C2/m", "property": "spin–orbit splittings at the band edges", "method": {"name": "r²SCAN with spin–orbit coupling", "program": "dft", "known_error": "In our tests on 11 semiconductors with no atom heavier than tellurium, r²SCAN's split-off energies were typically 5% under the measured ones (in Carrier and Wei, arXiv:cond-mat/0403409), while its gaps are usually too narrow, and its spin splittings have had only one test against measurement (Sakano et al., arXiv:1205.3005)."}, "notes": ["The bands, and so the gap, were made self-consistent with spin–orbit coupling, with no atom moved.", "The crystal has an inversion, which with time reversal keeps every level twofold, so no band's spins are split.", "The remaining notes are on the crystal's structure and ground state.", "The gap in r²SCAN is typically 20 to 30% too narrow, by our tests."], "structure": {"cell": {"a": 5.894, "b": 11.01, "c": 6.255, "beta": 94.18}, "sites": [["Li", "8j", 0.1348, 0.3079, 0.8805], ["Ca", "2a", 0, 0, 0], ["Ca", "4h", 0, 0.165, 0.5], ["Sn", "4i", 0.3956, 0, 0.6963], ["N", "4i", 0.2532, 0, 0.3552], ["N", "8j", 0.2225, 0.3417, 0.1934]], "relaxed_in": "r²SCAN", "starting_structure": "a guess, made by putting other elements into a known structure and scaling its cell"}, "values": {"r²SCAN_gap_without_the_coupling_eV": 1.82, "r²SCAN_gap_with_the_coupling_eV": 1.82, "valence_top_at": "Γ", "conduction_bottom_at": "Γ", "valence_spin_splitting_meV": 0, "valence_spin_splitting_coefficient_α_eV_Å": 0, "conduction_spin_splitting_meV": 0, "conduction_spin_splitting_coefficient_α_eV_Å": 0}, "ground_state": {"method": "r²SCAN", "program": "dft", "energy_above_hull_meV_per_atom": 23, "magnetic_order": "none"}, "notes_on_the_results": {"notes": ["Without the coupling, neither edge is a threefold level that lies clear of the other bands, so no split-off energy is given."]}, "run_times": {"this_property": ["r²SCAN+SOC single point with band energies (15 atoms, 45 k-points, with a search for the band edges over many further k-points): 8 s on 16 vCPUs (AMD EPYC)."]}}